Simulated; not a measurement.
{"formula": "Rb3PtO2", "space_group": "Pnnm", "property": "electric field gradients and quadrupole couplings", "method": {"name": "r²SCAN+rVV10", "program": "dft", "known_error": "In our tests on 74 crystals, none a known magnet or with a U, 83 quadrupole couplings lay typically 10% from the measured ones, but small ones can be far off, and in four salts with nearly degenerate d orbitals Fe's Mössbauer splittings were mostly 1.6 to 3 times too large."}, "notes": ["The gradients are for atoms at rest. Vzz is the tensor's principal value of largest size. A coupling is the size of eQVzz/h, for the isotope's tabulated quadrupole moment Q (Stone, IAEA, INDC(NDS)-0833, 2021). A site's number counts its element's sites in the structure's order.", "Spin–orbit coupling is left out, which can move the gradients at and beside Pt. In our tests it moved some heavy elements' by next to nothing, and Bi's in Bi₂Se₃ by over half.", "The gradients are those of the magnetic state, whose order, uneven filling of the orbitals or slight distortion can give a site a gradient or an asymmetry that the structure's symmetry forbids. Where it makes a site's atoms differ, the largest is given. An NQR line leaves out the hyperfine field of that order, which would split it.", "The remaining notes are on the crystal's structure and ground state.", "Without a U, the gap in r²SCAN+rVV10 of a compound with moments on an open d shell can be several times too narrow.", "The magnetic orders were compared without spin–orbit coupling, which is strong on Pt, and can change which is lowest.", "r²SCAN+rVV10 can choose the wrong magnetic order, or give one to a crystal that really has none."], "caution": "The crystal's structure or ground state is in some doubt; see the notes after the results.", "structure": {"cell": {"a": 5.991, "b": 10.77, "c": 4.542}, "sites": [["Rb", "2a", 0, 0, 0], ["Rb", "4g", 0.3948, 0.234, 0], ["Pt", "2c", 0, 0.5, 0], ["O", "4g", 0.2522, 0.6126, 0]], "relaxed_in": "r²SCAN+rVV10", "starting_structure": "a calculated one from the Open Quantum Materials Database"}, "values": {"sites": {"Rb1": {"Vzz_1e21_V_per_m2": 12.9, "asymmetry": 0.4, "Vzz_axis": "at 78° to its shortest bond (to O)", "isotope": "87Rb", "quadrupole_coupling_size_MHz": 41.6, "highest_NQR_line_MHz": 21.3}, "Rb2": {"Vzz_1e21_V_per_m2": 6.65, "asymmetry": 0.53, "Vzz_axis": "at 70° to its shortest bond (to O)", "isotope": "87Rb", "quadrupole_coupling_size_MHz": 21.5, "highest_NQR_line_MHz": 11.2}, "Pt": {"Vzz_1e21_V_per_m2": null}, "O": {"Vzz_1e21_V_per_m2": -8.7, "asymmetry": 0.06, "isotope": "17O", "quadrupole_coupling_size_MHz": 5.38, "highest_NQR_line_MHz": 1.61}}}, "ground_state": {"method": "r²SCAN+rVV10", "program": "dft", "energy_above_hull_meV_per_atom": 0, "magnetic_order": "antiferromagnetic", "kind_of_order_is_decided_in_this_method": false}, "notes_on_the_results": {"notes": ["In 10²¹ V/m², Vzz comes out as +55.2 (asymmetry 0.54) at Pt. That isn't given as a value, since it's what is left of large parts that cancel, on which our codes have disagreed.", "The remaining notes are on the crystal's structure and ground state.", "The magnetic order is undecided, since the lowest states are too close to rank with confidence.", "The gap depends on the order: in r²SCAN+rVV10 and on the same k-points, another state, with a net moment of 1.0 μB per formula unit, has a gap that is 0.12 eV narrower."]}, "run_times": {"this_property": ["r²SCAN+rVV10 single point with electric field gradients (24 atoms, 72 k-points, spin-polarised): 76 s on 16 vCPUs (Intel Xeon)."]}}